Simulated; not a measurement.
{"series": "Core levels after adsorption of benzaldehyde on metals with adsorbed O", "what_changes": "the metal, with its usual cover of O", "about": "These values are gathered from the members' own records, and the series may have further members that aren't given here. A pair of members is compared in the methods that have both. The methods disagree on it if two put it in opposite orders, each by more than any stated margin, and it's otherwise too close to tell if one is within that margin. Signs are counted likewise. A percentage is null where the mean size is within the margin. Agreement between methods doesn't show that they're right.", "quantities": [{"quantity": "O 1s binding energy from the Fermi level, in eV", "methods_and_checks": ["Plane-wave PAW DFT in VASP 6.6.1, as the difference of total energies with and without a core hole, corrected on a surface for the hole's periodic images. Each functional takes the same structure, which r²SCAN+rVV10 in our DFT code relaxed, mostly from a learned potential's proposal. Each element's binding energies are tied to one measured line, so the functionals' agreement on their size shows little, and it's their changes between members that test them. The runs have a frozen core, and on our test molecules r²SCAN's 2p shifts of Al, Si, P and S were on average 6 to 7% larger than all-electron PySCF's, by up to 0.6 eV, and some metals' were off by as large a share or more. A small shift whose initial- and final-state parts nearly cancel can be off by a larger one. A member with unlike atoms of an element gives the sort that its note names. Unless the quantity names an element, that atom can be of another element from one member to the next, as the one that binds comes first. Outside metals each face has its own zero, its vacuum level, so a change of binding energy between faces includes that of their potentials, and spectra wouldn't show it as it stands. Members can differ in their site and coverage, and their own records have the known errors."], "members": [{"member": "Mo(110), with half a layer of O in threefold hollows (2×1)", "note": "1s of O in benzaldehyde, bonded to C, and to 2 Mo of the surface; its sort is unchecked against measurements", "r²SCAN": 530.84, "RPBE": 530.91, "PBEsol": 531.11}, {"member": "Ru(0001), with a quarter layer of O in hcp hollows (2×2)", "note": "1s of O in benzaldehyde, bonded to C, and to Ru of the surface; its sort is unchecked against measurements", "r²SCAN": 530.32, "RPBE": 530.37, "PBEsol": 530.52}], "agreement": {"margin": 0.1, "all methods": {"on_each_member's_sign": {"agree": 2, "disagree": 0}, "on_each_pair's_order": {"agree": 1, "disagree": 0}}, "RPBE against r²SCAN": {"on_each_member's_sign": {"agree": 2, "disagree": 0}, "on_each_pair's_order": {"agree": 1, "disagree": 0}, "mean_difference": 0.06, "mean_absolute_difference_as_percent_of_the_mean_size": 0.0, "mean_absolute_difference_in_changes_between_members_as_percent_of_their_mean_size": 3.8}, "PBEsol against r²SCAN": {"on_each_member's_sign": {"agree": 2, "disagree": 0}, "on_each_pair's_order": {"agree": 1, "disagree": 0}, "mean_difference": 0.235, "mean_absolute_difference_as_percent_of_the_mean_size": 0.0, "mean_absolute_difference_in_changes_between_members_as_percent_of_their_mean_size": 13.5}}}, {"quantity": "shift from free benzaldehyde's O bonded to C, in eV", "methods_and_checks": ["Plane-wave PAW DFT in VASP 6.6.1, as the difference of total energies with and without a core hole, corrected on a surface for the hole's periodic images. Each functional takes the same structure, which r²SCAN+rVV10 in our DFT code relaxed, mostly from a learned potential's proposal. Each element's binding energies are tied to one measured line, so the functionals' agreement on their size shows little, and it's their changes between members that test them. The runs have a frozen core, and on our test molecules r²SCAN's 2p shifts of Al, Si, P and S were on average 6 to 7% larger than all-electron PySCF's, by up to 0.6 eV, and some metals' were off by as large a share or more. A small shift whose initial- and final-state parts nearly cancel can be off by a larger one. A member with unlike atoms of an element gives the sort that its note names. Unless the quantity names an element, that atom can be of another element from one member to the next, as the one that binds comes first. Outside metals each face has its own zero, its vacuum level, so a change of binding energy between faces includes that of their potentials, and spectra wouldn't show it as it stands. Members can differ in their site and coverage, and their own records have the known errors."], "members": [{"member": "Mo(110), with half a layer of O in threefold hollows (2×1)", "note": "1s of O in benzaldehyde, bonded to C, and to 2 Mo of the surface; counted from free benzaldehyde's O bonded to C; its sort is unchecked against measurements", "r²SCAN": -1.47, "RPBE": -1.5, "PBEsol": -1.23}, {"member": "Ru(0001), with a quarter layer of O in hcp hollows (2×2)", "note": "1s of O in benzaldehyde, bonded to C, and to Ru of the surface; counted from free benzaldehyde's O bonded to C; its sort is unchecked against measurements", "r²SCAN": -1.87, "RPBE": -1.92, "PBEsol": -1.67}], "agreement": {"margin": 0.1, "all methods": {"on_each_member's_sign": {"agree": 2, "disagree": 0}, "on_each_pair's_order": {"agree": 1, "disagree": 0}}, "RPBE against r²SCAN": {"on_each_member's_sign": {"agree": 2, "disagree": 0}, "on_each_pair's_order": {"agree": 1, "disagree": 0}, "mean_difference": -0.04, "mean_absolute_difference_as_percent_of_the_mean_size": 2.4, "mean_absolute_difference_in_changes_between_members_as_percent_of_their_mean_size": 5.0}, "PBEsol against r²SCAN": {"on_each_member's_sign": {"agree": 2, "disagree": 0}, "on_each_pair's_order": {"agree": 1, "disagree": 0}, "mean_difference": 0.22, "mean_absolute_difference_as_percent_of_the_mean_size": 13.2, "mean_absolute_difference_in_changes_between_members_as_percent_of_their_mean_size": 10.0}}}, {"quantity": "C 1s binding energy from the Fermi level, in eV", "methods_and_checks": ["Plane-wave PAW DFT in VASP 6.6.1, as the difference of total energies with and without a core hole, corrected on a surface for the hole's periodic images. Each functional takes the same structure, which r²SCAN+rVV10 in our DFT code relaxed, mostly from a learned potential's proposal. Each element's binding energies are tied to one measured line, so the functionals' agreement on their size shows little, and it's their changes between members that test them. The runs have a frozen core, and on our test molecules r²SCAN's 2p shifts of Al, Si, P and S were on average 6 to 7% larger than all-electron PySCF's, by up to 0.6 eV, and some metals' were off by as large a share or more. A small shift whose initial- and final-state parts nearly cancel can be off by a larger one. A member with unlike atoms of an element gives the sort that its note names. Unless the quantity names an element, that atom can be of another element from one member to the next, as the one that binds comes first. Outside metals each face has its own zero, its vacuum level, so a change of binding energy between faces includes that of their potentials, and spectra wouldn't show it as it stands. Members can differ in their site and coverage, and their own records have the known errors."], "members": [{"member": "Mo(110), with half a layer of O in threefold hollows (2×1)", "note": "1s of C in benzaldehyde, bonded to H, O and C, and to Mo of the surface; its sort is unchecked against measurements", "r²SCAN": 284.2, "RPBE": 284.26, "PBEsol": 284.38}, {"member": "Ru(0001), with a quarter layer of O in hcp hollows (2×2)", "note": "1s of C in benzaldehyde, bonded to H and 2 C, and to Ru of the surface; its sort is unchecked against measurements", "r²SCAN": 283.91, "RPBE": 283.95, "PBEsol": 284.05}]}, {"quantity": "shift from free benzaldehyde's C bonded to H, O and C, in eV", "methods_and_checks": ["Plane-wave PAW DFT in VASP 6.6.1, as the difference of total energies with and without a core hole, corrected on a surface for the hole's periodic images. Each functional takes the same structure, which r²SCAN+rVV10 in our DFT code relaxed, mostly from a learned potential's proposal. Each element's binding energies are tied to one measured line, so the functionals' agreement on their size shows little, and it's their changes between members that test them. The runs have a frozen core, and on our test molecules r²SCAN's 2p shifts of Al, Si, P and S were on average 6 to 7% larger than all-electron PySCF's, by up to 0.6 eV, and some metals' were off by as large a share or more. A small shift whose initial- and final-state parts nearly cancel can be off by a larger one. A member with unlike atoms of an element gives the sort that its note names. Unless the quantity names an element, that atom can be of another element from one member to the next, as the one that binds comes first. Outside metals each face has its own zero, its vacuum level, so a change of binding energy between faces includes that of their potentials, and spectra wouldn't show it as it stands. Members can differ in their site and coverage, and their own records have the known errors."], "members": [{"member": "Mo(110), with half a layer of O in threefold hollows (2×1)", "note": "1s of C in benzaldehyde, bonded to H, O and C, and to Mo of the surface; counted from free benzaldehyde's C bonded to H, O and C; its sort is unchecked against measurements", "r²SCAN": -3.74, "RPBE": -3.64, "PBEsol": -3.44}, {"member": "Ru(0001), with a quarter layer of O in hcp hollows (2×2)", "note": "1s of C in benzaldehyde, bonded to H, O and C, and to Ru of the surface; counted from free benzaldehyde's C bonded to H, O and C; its sort is unchecked against measurements", "r²SCAN": -2.65, "RPBE": -2.61, "PBEsol": -2.4}], "agreement": {"margin": 0.1, "all methods": {"on_each_member's_sign": {"agree": 2, "disagree": 0}, "on_each_pair's_order": {"agree": 1, "disagree": 0}}, "RPBE against r²SCAN": {"on_each_member's_sign": {"agree": 2, "disagree": 0}, "on_each_pair's_order": {"agree": 1, "disagree": 0}, "mean_difference": 0.07, "mean_absolute_difference_as_percent_of_the_mean_size": 2.2, "mean_absolute_difference_in_changes_between_members_as_percent_of_their_mean_size": 5.5}, "PBEsol against r²SCAN": {"on_each_member's_sign": {"agree": 2, "disagree": 0}, "on_each_pair's_order": {"agree": 1, "disagree": 0}, "mean_difference": 0.275, "mean_absolute_difference_as_percent_of_the_mean_size": 8.6, "mean_absolute_difference_in_changes_between_members_as_percent_of_their_mean_size": 4.6}}}, {"quantity": "shift from free benzaldehyde's C bonded to 3 C, in eV", "methods_and_checks": ["Plane-wave PAW DFT in VASP 6.6.1, as the difference of total energies with and without a core hole, corrected on a surface for the hole's periodic images. Each functional takes the same structure, which r²SCAN+rVV10 in our DFT code relaxed, mostly from a learned potential's proposal. Each element's binding energies are tied to one measured line, so the functionals' agreement on their size shows little, and it's their changes between members that test them. The runs have a frozen core, and on our test molecules r²SCAN's 2p shifts of Al, Si, P and S were on average 6 to 7% larger than all-electron PySCF's, by up to 0.6 eV, and some metals' were off by as large a share or more. A small shift whose initial- and final-state parts nearly cancel can be off by a larger one. A member with unlike atoms of an element gives the sort that its note names. Unless the quantity names an element, that atom can be of another element from one member to the next, as the one that binds comes first. Outside metals each face has its own zero, its vacuum level, so a change of binding energy between faces includes that of their potentials, and spectra wouldn't show it as it stands. Members can differ in their site and coverage, and their own records have the known errors."], "members": [{"member": "Mo(110), with half a layer of O in threefold hollows (2×1)", "note": "1s of C in benzaldehyde, bonded to 3 C; counted from free benzaldehyde's C bonded to 3 C; its sort is unchecked against measurements", "r²SCAN": -1.61, "RPBE": -1.68, "PBEsol": -1.55}, {"member": "Ru(0001), with a quarter layer of O in hcp hollows (2×2)", "note": "1s of C in benzaldehyde, bonded to 3 C, and to 2 Ru of the surface; counted from free benzaldehyde's C bonded to 3 C; its sort is unchecked against measurements", "r²SCAN": -1.22, "RPBE": -1.27, "PBEsol": -1.06}], "agreement": {"margin": 0.1, "all methods": {"on_each_member's_sign": {"agree": 2, "disagree": 0}, "on_each_pair's_order": {"agree": 1, "disagree": 0}}, "RPBE against r²SCAN": {"on_each_member's_sign": {"agree": 2, "disagree": 0}, "on_each_pair's_order": {"agree": 1, "disagree": 0}, "mean_difference": -0.06, "mean_absolute_difference_as_percent_of_the_mean_size": 4.2, "mean_absolute_difference_in_changes_between_members_as_percent_of_their_mean_size": 5.1}, "PBEsol against r²SCAN": {"on_each_member's_sign": {"agree": 2, "disagree": 0}, "on_each_pair's_order": {"agree": 1, "disagree": 0}, "mean_difference": 0.11, "mean_absolute_difference_as_percent_of_the_mean_size": 7.8, "mean_absolute_difference_in_changes_between_members_as_percent_of_their_mean_size": 25.6}}}, {"quantity": "shift from free benzaldehyde's C bonded to H and 2 C, in eV", "methods_and_checks": ["Plane-wave PAW DFT in VASP 6.6.1, as the difference of total energies with and without a core hole, corrected on a surface for the hole's periodic images. Each functional takes the same structure, which r²SCAN+rVV10 in our DFT code relaxed, mostly from a learned potential's proposal. Each element's binding energies are tied to one measured line, so the functionals' agreement on their size shows little, and it's their changes between members that test them. The runs have a frozen core, and on our test molecules r²SCAN's 2p shifts of Al, Si, P and S were on average 6 to 7% larger than all-electron PySCF's, by up to 0.6 eV, and some metals' were off by as large a share or more. A small shift whose initial- and final-state parts nearly cancel can be off by a larger one. A member with unlike atoms of an element gives the sort that its note names. Unless the quantity names an element, that atom can be of another element from one member to the next, as the one that binds comes first. Outside metals each face has its own zero, its vacuum level, so a change of binding energy between faces includes that of their potentials, and spectra wouldn't show it as it stands. Members can differ in their site and coverage, and their own records have the known errors."], "members": [{"member": "Mo(110), with half a layer of O in threefold hollows (2×1)", "note": "1s of C in benzaldehyde, bonded to H and 2 C; counted from free benzaldehyde's C bonded to H and 2 C (the mean of 5 such atoms, at 290.73 eV in r²SCAN, which lie from 290.63 to 290.79); its sort is unchecked against measurements", "r²SCAN": -1.74, "RPBE": -1.82, "PBEsol": -1.72}, {"member": "Ru(0001), with a quarter layer of O in hcp hollows (2×2)", "note": "1s of C in benzaldehyde, bonded to H and 2 C, and to Ru of the surface; counted from free benzaldehyde's C bonded to H and 2 C (the one at 290.63 eV in r²SCAN, 1.38 and 1.40 Å from its heavy neighbours); its sort is unchecked against measurements. Of its like atoms that share a line, only the one with the hole gives the shift. They differ in the gas, so a step to another member can include a change of atom.", "r²SCAN": -1.52, "RPBE": -1.55, "PBEsol": -1.36}], "agreement": {"margin": 0.1, "all methods": {"on_each_member's_sign": {"agree": 2, "disagree": 0}, "on_each_pair's_order": {"agree": 1, "disagree": 0}}, "RPBE against r²SCAN": {"on_each_member's_sign": {"agree": 2, "disagree": 0}, "on_each_pair's_order": {"agree": 1, "disagree": 0}, "mean_difference": -0.055, "mean_absolute_difference_as_percent_of_the_mean_size": 3.4, "mean_absolute_difference_in_changes_between_members_as_percent_of_their_mean_size": 22.7}, "PBEsol against r²SCAN": {"on_each_member's_sign": {"agree": 2, "disagree": 0}, "on_each_pair's_order": {"agree": 1, "disagree": 0}, "mean_difference": 0.09, "mean_absolute_difference_as_percent_of_the_mean_size": 5.5, "mean_absolute_difference_in_changes_between_members_as_percent_of_their_mean_size": 63.6}}}, {"quantity": "shift from the substrate's own line, of a surface atom that the species has changed, in eV", "methods_and_checks": ["Plane-wave PAW DFT in VASP 6.6.1, as the difference of total energies with and without a core hole, corrected on a surface for the hole's periodic images. Each functional takes the same structure, which r²SCAN+rVV10 in our DFT code relaxed, mostly from a learned potential's proposal. Each element's binding energies are tied to one measured line, so the functionals' agreement on their size shows little, and it's their changes between members that test them. The runs have a frozen core, and on our test molecules r²SCAN's 2p shifts of Al, Si, P and S were on average 6 to 7% larger than all-electron PySCF's, by up to 0.6 eV, and some metals' were off by as large a share or more. A small shift whose initial- and final-state parts nearly cancel can be off by a larger one. A member with unlike atoms of an element gives the sort that its note names. Unless the quantity names an element, that atom can be of another element from one member to the next, as the one that binds comes first. Outside metals each face has its own zero, its vacuum level, so a change of binding energy between faces includes that of their potentials, and spectra wouldn't show it as it stands. Members can differ in their site and coverage, and their own records have the known errors."], "members": [{"member": "Mo(110), with half a layer of O in threefold hollows (2×1)", "note": "3d5/2 of surface Mo bonded to O and 10 Mo, and to O of the species; its sort is unchecked against measurements", "r²SCAN": 0.38, "RPBE": 0.33, "PBEsol": 0.33}, {"member": "Ru(0001), with a quarter layer of O in hcp hollows (2×2)", "note": "3d5/2 of surface Ru bonded to 9 Ru, and to O of the species; its sort is unchecked against measurements", "r²SCAN": -0.08, "RPBE": -0.06, "PBEsol": -0.04}], "agreement": {"margin": 0.1, "all methods": {"on_each_member's_sign": {"agree": 1, "disagree": 0, "too_close_to_tell": 1}, "on_each_pair's_order": {"agree": 1, "disagree": 0}}, "RPBE against r²SCAN": {"on_each_member's_sign": {"agree": 1, "disagree": 0, "too_close_to_tell": 1}, "on_each_pair's_order": {"agree": 1, "disagree": 0}, "mean_difference": -0.015, "mean_absolute_difference_as_percent_of_the_mean_size": 15.2, "mean_absolute_difference_in_changes_between_members_as_percent_of_their_mean_size": 15.2}, "PBEsol against r²SCAN": {"on_each_member's_sign": {"agree": 1, "disagree": 0, "too_close_to_tell": 1}, "on_each_pair's_order": {"agree": 1, "disagree": 0}, "mean_difference": -0.005, "mean_absolute_difference_as_percent_of_the_mean_size": 19.6, "mean_absolute_difference_in_changes_between_members_as_percent_of_their_mean_size": 19.6}}}]}